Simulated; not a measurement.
{"formula": "K4Tl3MnO8", "space_group": "C2/m", "property": "effective masses", "method": {"name": "r²SCAN without spin–orbit coupling or phonons, as the bare bands' conductivity masses, averaged over each edge's carriers at 300 K", "program": "The DFT code and BoltzTraP2 26.3.1", "known_error": "We have no test on magnets or on bands as narrow as its holes', whose masses depend strongly on the functional, and whose real carriers often hop as small polarons."}, "notes": ["A carrier's mass is the harmonic mean over directions.", "The distance to the next band is the least at one k-point, among the states within 0.1 eV of the edge.", "The masses are averaged over magnetic domains.", "Spin–orbit coupling on its heavy atoms can change the masses markedly.", "The moments are held in their order, which a real crystal may have lost at 300 K. Another order, even of nearly the same energy, can halve or double a heavy mass.", "The calculated cell is nearly 8 copies of a smaller one. That folds the bands, so the next band can be the same one, brought from another wavevector.", "The remaining notes are on the crystal's structure and ground state.", "r²SCAN can choose the wrong magnetic order, or give one to a crystal that really has none."], "caution": "Some of these results are doubtful; see the notes after them.", "values": {"electron_mass_mₑ": 0.39, "electron_masses_by_direction_mₑ": {"at 6° from a": 0.33, "along b": 0.38, "at 6° from the normal to the ab plane": 0.51}, "electron_density_of_states_mass_mₑ": 0.39, "effective_density_of_conduction_states_at_300_K_per_cm3": 6.1e+18, "distance_to_the_next_conduction_band_of_its_spin_eV": 0.73, "hole_mass_mₑ": 4.7, "hole_masses_by_direction_mₑ": {"at 4° from c": 3.2, "along b": 3.4, "at 4° from the normal to the bc plane": 31}, "hole_density_of_states_mass_mₑ": 4.8, "effective_density_of_valence_states_at_300_K_per_cm3": 2.7e+20, "distance_to_the_next_valence_band_of_its_spin_eV": 0.86}, "structure": {"cell": {"a": 11.483, "b": 6.892, "c": 7.232, "beta": 122.95}, "sites": [["K", "2a", 0, 0, 0], ["K", "2b", 0, 0.5, 0], ["K", "4e", 0.25, 0.25, 0], ["Tl", "2c", 0, 0, 0.5], ["Tl", "4f", 0.25, 0.25, 0.5], ["Mn", "2d", 0, 0.5, 0.5], ["O", "4i", 0.2319, 0, 0.6984], ["O", "4i", 0.3004, 0, 0.3202], ["O", "8j", 0.0194, 0.2601, 0.3098]], "relaxed_in": "r²SCAN", "starting_structure": "a calculated one from the Alexandria database"}, "ground_state": {"method": "r²SCAN", "program": "dft", "energy_above_hull_meV_per_atom": 109, "magnetic_order": "antiferromagnetic", "kind_of_order_is_decided_in_this_method": false}, "notes_on_the_results": {"notes": ["The gap of these bands, 0.56 eV, is well under HSE06's, 1.92, but HSE06 can overstate the gaps of such compounds, so either may be the nearer.", "The real crystal may be a metal, without these band edges.", "The remaining notes are on the crystal's structure and ground state.", "The magnetic order is undecided, since the lowest states are too close to rank with confidence.", "The gap depends on the order: in r²SCAN and on the same k-points, another state, with a net moment of 4.0 μB per formula unit, has a gap that is 0.21 eV narrower.", "Without a U, the gap in r²SCAN of a compound with moments on an open d shell can be several times too narrow."]}, "run_times": {"this_property": ["r²SCAN single point with band energies, 6 runs (32 atoms, 90 k-points, spin-polarised): from 61 s (bands at 63 k-points) to 2.7 min (bands at 320 k-points) on 16 vCPUs, summing to 12 min.", "BoltzTraP2, band interpolation and Boltzmann transport (32 atoms, 4 bands, 573 irreducible k-points): 22 s on 4 vCPUs (Intel Xeon).", "Together these used 3.1 vCPU-hours."]}}